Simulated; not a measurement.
{"formula": "Na3Sn2ClF6", "space_group": "R-3c", "property": "point defect", "of": {"defect": "interstitial Cl"}, "method": {"name": "r²SCAN supercell at one k-point, searched from several starting structures in PBEsol, corrected for its size, and set against HSE06's band edges", "program": "VASP 6.6.1, with our DFT code for the band edges and the permittivity, and pydefect 0.10.1 for the correction"}, "notes": ["Charges from +1 to −1 were calculated, in a supercell of 72 atoms whose images lie 9.9 Å apart. There, at one mean-value k-point, away from Γ, VASP relaxed twelve defect structures with PBEsol, and then, with r²SCAN, the best at each charge that the defect held. A relaxation stops, often at its first step in the second functional, once it is predicted to gain under 4 meV more in the first or 8 meV in the second, and that gain is counted. One that runs out of steps may have up to 50 meV left. The size correction (after Kumagai and Oba) uses a static permittivity of 6.1 to 13.3 by axis.", "The band edges are HSE06's, by our DFT code, 4.2 eV apart. Aligned by the mean electrostatic potential, HSE06's valence-band top lies 0.42 eV below r²SCAN's, and its conduction-band bottom 0.16 eV above r²SCAN's, whose gap is 3.65 eV with the supercell's settings. These values leave out spin–orbit coupling, which narrows the ground state's gap by 0.02 eV. Unless it is said below, a deep level stays put while those edges move, so its depth changes by that edge's shift.", "Only its likeliest places were calculated, so a lower one may have been missed. Only the nearest neighbours are listed, so longer bonds may be left out.", "The remaining notes are on the crystal's structure and ground state.", "The gap of a halide in r²SCAN is typically 25 to 35% too narrow, by our tests."], "caution": "Some of these results are doubtful; see the notes after them.", "values": {"stable_charges": null, "transition_levels": null, "formation_energy_with_fermi_level_at_valence_band_top_eV": null, "formation_energy_with_fermi_level_in_mid_gap_eV": null}, "structure": {"cell": {"a": 5.722, "c": 42.993}, "sites": [["Na", "6b", 0, 0, 0], ["Na", "12c", 0, 0, 0.1844], ["Sn", "12c", 0, 0, 0.1081], ["Cl", "6a", 0, 0, 0.25], ["F", "36f", 0.0434, 0.418, 0.3069]], "relaxed_in": "r²SCAN", "starting_structure": "a calculated one from the Materials Cloud three-dimensional crystals database, as copied in the data set Massive Atomic Diversity"}, "ground_state": {"method": "r²SCAN", "program": "our DFT code", "energy_above_hull_meV_per_atom": 0, "magnetic_order": "none"}, "notes_on_the_results": {"notes": ["The defect's levels aren't settled, since at a charge of 0 the whole cell rearranged. Started from the same rearrangement, the perfect supercell gains nothing that matters in PBEsol, so the rearrangement is the defect's own, and reaches too far for this cell.", "The study goes on without counting those runs of the defect, so none of the numbers below is settled. As the Fermi level rises through the gap, the defect's charge goes from +1 to 0, then −1. (+1/0) isn't settled: it comes out 1.12 eV above the valence-band top and 3.11 eV below the conduction-band bottom, but would move towards the trapped hole's level by as much as that one is too deep. The crossing (+1/−1) doesn't depend on that, and lies 1.74 eV above the valence-band top. (0/−1) lies 2.36 eV above the valence-band top and 1.87 eV below the conduction-band bottom: its hole traps itself on a single Sn (one with 1 Cl and 3 F neighbours). That comes from the closed shell's own orbital, counted from the band edge, which avoids the self-interaction that spreads such a carrier. This level moves with that edge, so HSE06's shift is no part of its depth. In our tests a carrier that spreads this far over its neighbours came out 0.2 to 0.3 eV too deep in a cell of the usual size. A missing state could only deepen the acceptor level.", "At a charge of −1, it has 3 Sn at 2.77 to 3.17 Å, 4 F at 2.88 to 3.21 Å, 2 Na at 2.89 to 3.44 Å and 1 Cl at 3.07 Å, and one Cl atom has moved 1.6 Å away from it. At a charge of +1, it has 1 Sn at 2.37 Å, and 3 Cl atoms have moved 1.0 to 1.2 Å off their sites. At a charge of 0 the defect has the trapped hole. 41% of its orbital is on one Sn, with 14% on another Sn, 19% in all on two Cl and 6% on one F nearby. The first Sn's 3 bonds to F, of 2.15 Å, shorten by between 0.05 and 0.08 Å, and its bond to Cl, of 2.77 Å, shortens by 0.29 Å.", "Formation energy, not settled: 1.19 eV with the Fermi level in mid-gap (0.07 eV at the valence-band top and −0.68 eV at the conduction-band bottom), under the conditions of growth that favour the defect most, with a chemical potential, counted from the element at 0 K, of −1.74 eV for Cl, in equilibrium with solid NaCl from the Materials Project, solid NaSn₂F₅ from the Materials Project and solid Na₂SnF₆ from the Materials Project. Under the conditions that favour it least, it costs 0.28 eV more. Where the energy is below zero, the defect would form until it had moved the Fermi level.", "At a charge of 0 the defect can capture an electron from the conduction-band bottom, which frees 1.87 eV. Its luminescence isn't settled, since its levels aren't, so these numbers are only for information. The atoms then move, by 8.6 amu^½ Å in mass-weighted distance, and give 1.33 eV to phonons, so the emission peaks at 0.54 eV. Of that relaxation, 0.49 eV is the correction for the cell's size, mostly for the ions' polarisation beyond it. The motion and its forces are only those within the cell. By the forces that set off that motion, the phonons' mean energy is 43 meV, and so the Huang–Rhys factor is 31. That makes the band 0.56 eV wide at half its height in the cold, and 0.68 eV at 300 K. The two states' parabolas cross 0.05 eV up, which is the classical barrier to capture without light. Any error in HSE06's gap passes into these energies.", "At a charge of +1 and 0 at least one starting structure didn't settle, or rearranged the whole cell, and is left out.", "These further numbers aren't settled. A state at a charge of 0 isn't counted, since the whole cell rearranged. If it is counted, then by r²SCAN's own states, at +1, 0 and −1, without the trapped one, the uncounted state at a charge of 0 misses being stable by 0.07 eV."], "on_the_method": {"known_error": "This sort of defect wasn't checked systematically, but donors' levels deeper than 0.1 eV were 0.4 eV from measured ones on average, and anion vacancies' 0.6 eV; formation energies were 0.5 eV off for Schottky and Frenkel pairs, nearly all in halides, and a like calculation of neutral oxygen vacancies was 0.8 eV off."}}, "run_times": {"this_property": ["Our DFT code, r²SCAN single point (24 atoms, 32 k-points): 11 s on 4 vCPUs (AMD EPYC).", "Our DFT code, HSE06 single point with band energies (24 atoms, 16 k-points, bands at 2 k-points): 75 s on 16 vCPUs (AMD EPYC).", "Our DFT code, r²SCAN single point with band energies (24 atoms, 50 k-points, bands at 4 k-points): 13 s on 4 vCPUs (AMD EPYC).", "Our DFT code, r²SCAN DFPT Γ-point phonons, permittivity and Born charges with their ground state (24 atoms, 32 k-points, further k-points of its own for the field's response): 70 s on 16 vCPUs (AMD EPYC).", "pydefect, finite-size charge corrections, 20 runs: 2 to 5 s each on 4 vCPUs, summing to 56 s.", "Its runs, timed or not, include those on the perfect crystal, and any on an element, but not those behind its hull of competing phases."]}}